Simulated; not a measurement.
{"formula": "Ba2SiSe5", "space_group": "Cm", "property": "electronic permittivity and Born charges", "method": {"name": "HSE06 perturbation theory, with the ions held, on the structure from r²SCAN+rVV10", "program": "dft", "known_error": "In our tests of HSE06 on 19 crystals without moments, the electronic permittivity was typically 2% from the measured one, and at worst 35% too low."}, "notes": ["The indices and the reflectance, at normal incidence, hold well below the gap and above the vibrations, and the polarisability is by Clausius and Mossotti's relation. A single permittivity is a mean over directions, and the single index and the reflectance follow from the mean electronic permittivity. The principal indices are listed lowest first, and the birefringence is their spread.", "Tensors have x along a and y in the plane of a and b, and a Born tensor is that of the atom at its site's listed position, with a row for each direction of the field. An element's sites are numbered in the structure's order.", "The structure's stability wasn't tested in HSE06.", "The remaining notes are on the crystal's structure and ground state.", "The gap in r²SCAN+rVV10 is typically 20 to 30% too narrow, by our tests."], "caution": "Some of these results are doubtful; see the notes after them.", "values": {"electronic_permittivity": 5.41, "refractive_index": 2.33, "principal_refractive_indices": [2.273, 2.336, 2.37], "birefringence": 0.098, "reflectance_below_the_gap": 0.159, "electronic_polarisability_Å3_per_formula_unit": 34.4, "electronic_permittivity_tensor": [[5.22, 0, 0.15], [0, 5.46, 0], [0.15, 0, 5.56]], "born_charges_e": [{"site": "Ba", "mean": 2.83, "tensor": [[2.85, 0.03, 0.05], [-0.04, 2.89, -0.14], [0.08, -0.18, 2.74]]}, {"site": "Si", "mean": 2.21, "tensor": [[2.23, 0, -0.13], [0, 2.5, 0], [0.65, 0, 1.92]]}, {"site": "Se1", "mean": -1.81, "tensor": [[-1.62, 0, 0.26], [0, -1.98, 0], [0.16, 0, -1.81]]}, {"site": "Se2", "mean": -1.17, "tensor": [[-1.3, 0, 0.3], [0, -1.04, 0], [-0.31, 0, -1.16]]}, {"site": "Se3", "mean": -1.16, "tensor": [[-1.68, 0, -0.06], [0, -1.62, 0], [-0.16, 0, -0.19]]}, {"site": "Se4", "mean": -1.87, "tensor": [[-1.66, -0.26, -0.23], [-0.46, -1.82, -0.18], [-0.25, -0.39, -2.12]]}]}, "structure": {"cell": {"a": 8.641, "b": 10.476, "c": 7.072, "beta": 130.83}, "sites": [["Ba", "4b", 0, 0.2386, 0], ["Si", "2a", 0.1304, 0, 0.6521], ["Se", "2a", 0.3118, 0, 0.0674], ["Se", "2a", 0.3474, 0, 0.5579], ["Se", "2a", 0.6891, 0, 0.9431], ["Se", "4b", 0.4771, 0.3085, 0.5077]], "relaxed_in": "r²SCAN+rVV10", "starting_structure": "a calculated one from the Alexandria database"}, "ground_state": {"method": "r²SCAN+rVV10", "program": "dft", "energy_above_hull_meV_per_atom": 88, "magnetic_order": "none"}, "notes_on_the_results": {"notes": ["Those differ slightly, which adds to the error of any difference between the runs, and can by itself fail a check.", "The field's k-mesh was a little too coarse. So HSE06's response is corrected by two thirds of the change that r²SCAN shows from that mesh to a converged one, since HSE06's electronic permittivity changed by about that share in our tests. Uncorrected, the mean electronic permittivity is 5.32.", "Where the gap without exact exchange is narrow or closed, as it is here, HSE06's electronic permittivity can be far off."]}, "run_times": {"this_property": ["HSE06 single point (8 atoms, 36 k-points): 26 s on 16 vCPUs (Intel Xeon).", "HSE06 DFPT permittivity and Born charges with their ground state (8 atoms, 36 k-points): 10 min on 32 vCPUs (Intel Xeon).", "r²SCAN DFPT permittivity and Born charges with their ground state (8 atoms, 36 k-points): 1.8 min on 16 vCPUs (Intel Xeon).", "r²SCAN DFPT permittivity and Born charges with their ground state (8 atoms, 90 k-points, further k-points of its own for the field's response): 50 s on 16 vCPUs (Intel Xeon).", "Together these used 6.3 vCPU-hours."]}}